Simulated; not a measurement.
{"formula": "AgIr(SO4)2", "space_group": "C2/m", "property": "point defect", "of": {"defect": "Ir vacancy"}, "method": {"name": "r²SCAN supercell at one k-point, searched from several starting structures in PBEsol, corrected for its size, and set against HSE06's band edges", "program": "VASP 6.6.1, with our DFT code for the band edges and the permittivity, and pydefect 0.10.1 for the correction", "known_error": "This sort of defect wasn't checked systematically, but donors' levels deeper than 0.1 eV were 0.4 eV from measured ones on average, and anion vacancies' 0.6 eV, and localised holes were up to 0.8 eV too deep; formation energies were 0.5 eV off for Schottky and Frenkel pairs, nearly all in halides, and a like calculation of neutral oxygen vacancies was 0.8 eV off."}, "notes": ["Charges from +1 to −3 were calculated, in a supercell of 96 atoms whose images lie 10.5 Å apart. There, at one mean-value k-point, away from Γ, VASP relaxed 23 defect structures with PBEsol, and then, with r²SCAN, the best at each charge that the defect held. A relaxation stops, often at its first step in the second functional, once it is predicted to gain under 4 meV more in the first or 8 meV in the second, and that gain is counted. One that runs out of steps may have up to 50 meV left. The size correction (after Kumagai and Oba) uses a static permittivity of 5.0 to 9.9 by axis.", "The remaining notes are on the crystal's structure and ground state.", "r²SCAN puts Cu's and Ag's filled d levels too high, so such a compound's gap is typically 0.8 to 1.5 eV too narrow, and can close."], "caution": "Some of these results are doubtful; see the notes after them.", "structure": {"cell": {"a": 7.971, "b": 5.164, "c": 7.334, "beta": 93.21}, "sites": [["Ag", "2a", 0, 0, 0], ["Ir", "2c", 0, 0, 0.5], ["S", "4i", 0.3666, 0, 0.7143], ["O", "4i", 0.2544, 0, 0.5464], ["O", "4i", 0.2884, 0, 0.8865], ["O", "8j", 0.0209, 0.2643, 0.2932]], "relaxed_in": "r²SCAN", "starting_structure": "a calculated one, made by putting other elements into a structure from the Materials Project or the Crystallography Open Database and relaxing it with the learned potential PET-OMat"}, "values": {"host_band_gap_eV": 3.62, "stable_charges": [-1, -2, -3], "further_charges_may_be_stable": true, "transition_levels": [{"charges": "-1/-2", "above_valence_band_eV": null, "below_conduction_band_eV": null}, {"charges": "-2/-3", "above_valence_band_eV": 1.87, "below_conduction_band_eV": 1.76, "kind": "hole localised at the defect"}], "formation_energy_with_fermi_level_at_valence_band_top_eV": {"-1": null, "-2": 3.67, "-3": 5.54}, "formation_energy_with_fermi_level_in_mid_gap_eV": 0.04, "growth_for_these_energies": {"favours_the_defect": "most", "chemical_potentials_from_elements_at_0_K_eV": {"Ir": -0.68}, "in_equilibrium_with": ["O₂ gas at 1000 K and 1 bar", "solid Ag₂S₂O₇ from the Materials Project", "solid Ir₂(SO₄)₃ (structure by analogy)"]}, "opposite_growth": {"chemical_potentials_from_elements_at_0_K_eV": {"Ir": -0.14}, "in_equilibrium_with": ["solid IrO₂ from the Materials Project", "solid Ir₂S₃ from the Materials Project", "solid Ag₂S₂O₇ from the Materials Project"], "adds_to_formation_energy_eV": 0.54}, "unpaired_electrons": {"-2": 1, "-3": 0}, "capture_of_a_carrier": {"charge_before": -2, "captures": "electron", "zero_phonon_line_eV": 1.76, "relaxation_energy_eV": 0.56, "mean_phonon_energy_meV": 103, "huang_rhys_factor": 5.5, "classical_barrier_to_nonradiative_capture_eV": 0.63, "emission_peak_if_radiative_eV": 1.19, "emission_width_at_300_K_eV": 0.58}}, "ground_state": {"method": "r²SCAN", "program": "our DFT code", "energy_above_hull_meV_per_atom": 0, "magnetic_order": "none"}, "notes_on_the_results": {"notes": ["Aligned by the mean electrostatic potential, HSE06's valence-band top lies 0.92 eV below r²SCAN's, and its conduction-band bottom 0.59 eV above r²SCAN's, whose gap is 2.11 eV with the supercell's settings. These values leave out spin–orbit coupling, which hardly changes the ground state's gap. Unless it is said below, a deep level stays put while those edges move, so its depth changes by that edge's shift.", "The level (−1/−2) isn't given: a further hole may well be held like the one before it, but this method can't show how deeply. At the level (−2/−3) the hole is localised on a single Ir (one with 6 O neighbours). Its energy is taken from the orbital that it empties, in the distorted cell with that orbital filled, since r²SCAN would spread it out, and moves with the valence-band top from r²SCAN to HSE06. It isn't known whether the defect can turn positive.", "At a charge of −3, its 6 nearest O (at first 2.05 Å away) move by up to 0.3 Å outwards and 0.1 Å inwards. At a charge of −2 the defect has the localised hole. 63% of its orbital is on one Ir, with 10% on one O nearby. The Ir's 6 bonds to O, of 2.03 to 2.08 Å, shorten by between 0.03 and 0.08 Å.", "At a charge of −2 the defect can capture an electron from the conduction-band bottom, which frees 1.76 eV. The atoms then move, by 1.8 amu^½ Å in mass-weighted distance, and give 0.56 eV to phonons, so the emission peaks at 1.19 eV. Of that relaxation, 0.20 eV is the correction for the cell's size, mostly for the ions' polarisation beyond it. The motion and its forces are only those within the cell. By the forces that set off that motion, the phonons' mean energy is 103 meV, and so the Huang–Rhys factor is 5.5. That makes the band 0.57 eV wide at half its height in the cold, and 0.58 eV at 300 K. The two states' parabolas cross 0.63 eV up, which is the classical barrier to capture without light. Any error in HSE06's gap passes into these energies. Stiff modes rule the phonons' mean energy, so the Huang–Rhys factor is a lower bound. The electron is taken from its band's edge, though by this method it first traps itself in this crystal, by 0.82 eV, which would lower the zero-phonon line by as much. In our tests in GaN, this method's emission peaks were 0.15 to 0.9 eV too low.", "At a charge of −1 at least one starting structure didn't settle, or rearranged the whole cell, and is left out. At a charge of −1 or above, the vacancy's holes can bond the anions around it in many ways. So further starting structures brought those anions together, or moved one towards the empty site. The most promising new structures, if any, were also relaxed in r²SCAN, and count where it finds them clearly lower. A still lower one isn't ruled out.", "These further numbers aren't settled. By r²SCAN's own states, at −1 and −3, without the trapped one, (−1/−3) lies 0.37 eV above the valence-band top.", "By this method a hole also traps itself in the perfect crystal, by 0.31 eV, so no more than the rest of its depth binds it to the defect. Whether a charge more positive than −1 is stable isn't known, since that turns on an energy that this method can't give.", "These numbers aren't settled, and are only for information. With the Fermi level at the valence-band top, the formation energy came out at 3.17 eV or less at a charge of 0 and 3.42 eV or less at −1. A bound isn't a run's energy, but that of the next charge with a weakly bound carrier added.", "O₂ is taken as no richer than at 1000 K and 1 bar, and all else is at 0 K. With the Fermi level less than 1.79 eV below the conduction-band bottom its energy is below zero, so it would form until it had pushed the Fermi level back.", "The size correction reaches 2.9 eV, so the energy at a charge of −3 is less sure. In such a compound of Ir, HSE06's gap may be too wide as well as too narrow, and the levels' depths err with it. The edges' error also passes into the formation energies of charged states, and of those with a shallow or localised carrier."]}, "run_times": {"this_property": ["Our DFT code, r²SCAN single point (12 atoms, 64 k-points): 7 s on 4 vCPUs (Intel Xeon 6975P-C).", "Our DFT code, HSE06 single point with band energies (12 atoms, 64 k-points, bands at 3 k-points): 55 s on 16 vCPUs (Intel Xeon).", "Our DFT code, r²SCAN single point with band energies (12 atoms, 147 k-points, bands at 4 k-points): 7 s on 4 vCPUs (AMD EPYC 9R45).", "Our DFT code, r²SCAN DFPT Γ-point phonons, permittivity and Born charges with their ground state (12 atoms, 96 k-points, further k-points of its own for the field's response): 40 s on 16 vCPUs (AMD EPYC).", "pydefect, finite-size charge corrections, 29 runs: 2 to 8 s each on 4 vCPUs, summing to 81 s.", "Its runs, timed or not, include those on the perfect crystal, and any on an element, but not those behind its hull of competing phases."]}}